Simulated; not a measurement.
{"formula": "KZrSnF7", "space_group": "Pmna", "property": "elastic stiffness", "method": {"name": "r²SCAN, from the stresses under strains of about 1% with the atoms relaxed, at 0 K", "program": "dft", "known_error": "In our tests of r²SCAN on semiconductors and insulators without moments, the bulk modulus was typically 6% from the measured one (167 crystals), and the shear modulus 4%, mostly too high (57)."}, "notes": ["The constants are the independent ones, in Voigt's notation, with x along a and y in the plane of a and b.", "The values leave out spin–orbit coupling.", "The remaining notes are on the crystal's structure and ground state.", "The gap of a halide in r²SCAN is typically 25 to 35% too narrow, by our tests."], "caution": "Some of these results are doubtful; see the notes after them.", "structure": {"cell": {"a": 8.356, "b": 5.949, "c": 12.428}, "sites": [["K", "4g", 0.25, 0.2875, 0.25], ["Zr", "4h", 0, 0.2493, 0.5851], ["Sn", "4h", 0, 0.2601, 0.9078], ["F", "4e", 0.3559, 0, 0], ["F", "4h", 0, -0.0019, 0.6933], ["F", "4h", 0, 0.3729, 0.4275], ["F", "4h", 0, 0.3828, 0.0836], ["F", "4h", 0, 0.403, 0.7413], ["F", "8i", 0.2343, 0.346, 0.6087]], "relaxed_in": "r²SCAN", "starting_structure": "a measured one from the Crystallography Open Database"}, "values": {"bulk_modulus_GPa": null, "shear_modulus_GPa": null, "young_modulus_GPa": null, "poisson_ratio": null, "elastically_stable": false, "elastic_constants_GPa": {"C11": 116, "C12": 17.5, "C13": 1.1, "C22": 69.3, "C23": 38.1, "C33": 89.2, "C44": 24.5, "C55": 9.7, "C66": -1.1}, "density_g_per_cm3": 4.11}, "ground_state": {"method": "r²SCAN", "program": "dft", "energy_above_hull_meV_per_atom": 0, "magnetic_order": "none"}, "notes_on_the_results": {"notes": ["The crystal is mechanically unstable, and has no moduli: the strain ε₆ lowers its energy. That strain's stiffness is so near zero that a small error could reverse this."]}, "run_times": {"this_property": ["r²SCAN relaxation in a fixed cell for the elastic constants, 7 runs (40 atoms, 36 k-points): from 1.7 min to 3.7 min (both of those: 7 steps) on 4 vCPUs (Intel Xeon), summing to 17 min."]}}